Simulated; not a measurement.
{"formula": "GdCrTeO6", "space_group": "P-31c", "property": "band gap", "method": {"name": "HSE06, without phonons or spin–orbit coupling, but for the values that name the coupling", "program": "dft", "known_error": "In our tests on 44 magnetic insulators of 3d metals, HSE06 missed the measured gap, mostly an edge of absorption, by 0.7 eV on average, and was usually too wide."}, "notes": ["Whether the gap is direct is judged in the zone of the magnetic cell, which is twice as large as the crystal's primitive cell and folds its bands.", "Excitations within a partly filled d shell can absorb light far below this gap.", "That is with the moments along c, and is only an estimate, since a magnet's band edges may be other states in the two methods.", "The remaining notes are on the crystal's structure and ground state.", "r²SCAN+U can choose the wrong magnetic order, or give one to a crystal that really has none."], "caution": "The crystal's structure or ground state is in some doubt; see the notes after the results.", "values": {"band_gap_eV": 4.51, "gap_type": "indirect", "least_direct_gap_eV": 4.55, "band_gap_with_spin_orbit_eV": 4.51, "sizes_of_the_largest_moments_within_atomic_spheres_μB": {"Gd": 6.89, "Cr": 2.45}}, "structure": {"cell": {"a": 5.137, "c": 9.899}, "sites": [["Gd", "2b", 0, 0, 0], ["Cr", "2c", "1/3", "2/3", 0.25], ["Te", "2d", "2/3", "1/3", 0.25], ["O", "12i", 0.0089, 0.3684, 0.6418]], "relaxed_in": "r²SCAN+U (U = 1 eV on Cr)", "starting_structure": "a calculated one from the Materials Project"}, "ground_state": {"method": "r²SCAN+U", "program": "dft", "energy_above_hull_meV_per_atom": 0, "band_gap_eV": 3.22, "band_gap_with_spin_orbit_eV": 3.23, "magnetic_order": "antiferromagnetic"}, "notes_on_the_results": {"notes": ["Spin–orbit coupling doesn't change the gap in r²SCAN+U on this structure, and so is taken not to change HSE06's.", "The remaining notes are on the crystal's structure and ground state.", "Learned potentials relaxed some other structures of this formula and put them higher, and DFT didn't calculate them, so one may still be lower."]}, "run_times": {"this_property": ["HSE06 single point with band energies (36 atoms, 18 k-points, bands at 6 k-points, spin-polarised): 64 s on 32 vCPUs (AMD EPYC)."]}}